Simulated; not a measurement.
{"formula": "Pb2B2O5", "space_group": "P1", "property": "point defect", "of": {"defect": "Si on B's site", "site": ["B", "1a", 0.2023, 0.3453, 0.0069]}, "method": {"name": "HSE06 supercell at one k-point, with the atoms held where r²SCAN left them after a search in PBEsol, and corrected for its size", "program": "VASP 6.6.1, with our DFT code for the band gap and the permittivities, and pydefect 0.10.1 for the correction"}, "notes": ["Only the nearest neighbours are listed, so longer bonds may be left out.", "In such a compound of Pb, HSE06's gap may be too wide as well as too narrow, and the levels' depths err with it.", "The remaining notes are on the crystal's structure and ground state.", "The gap in r²SCAN is typically 20 to 30% too narrow, by our tests.", "With spin–orbit coupling a gap in r²SCAN is usually too narrow, so it needn't be nearer the real one than the gap without."], "caution": "Some of these results are doubtful; see the notes after them.", "values": {"host_band_gap_eV": 3.76, "stable_charges": [1, 0], "further_charges_may_be_stable": true, "transition_levels": [{"charges": "+1/0", "above_valence_band_eV": null, "below_conduction_band_eV": null}]}, "structure": {"cell": {"a": 6.999, "b": 7.243, "c": 7.843, "alpha": 76.39, "beta": 76.63, "gamma": 73.66}, "sites": [["Pb", "1a", 0, 0, 0], ["Pb", "1a", 0.0168, 0.0841, 0.4871], ["Pb", "1a", 0.1926, 0.5564, 0.328], ["Pb", "1a", 0.566, 0.9541, 0.8559], ["Pb", "1a", 0.6642, 0.4707, 0.6621], ["Pb", "1a", 0.7514, 0.4872, 0.1711], ["B", "1a", 0.0431, 0.6396, 0.7983], ["B", "1a", 0.1895, 0.3099, 0.6991], ["B", "1a", 0.2023, 0.3453, 0.0069], ["B", "1a", 0.4906, 0.8596, 0.3942], ["B", "1a", 0.5234, 0.1634, 0.1583], ["B", "1a", 0.53, 0.1572, 0.4825], ["O", "1a", 0.0334, 0.2586, 0.0983], ["O", "1a", 0.0455, 0.1889, 0.7305], ["O", "1a", 0.0782, 0.5215, 0.6735], ["O", "1a", 0.117, 0.562, 0.9557], ["O", "1a", 0.305, 0.266, 0.8427], ["O", "1a", 0.3255, 0.2877, 0.5236], ["O", "1a", 0.3445, 0.3235, 0.1262], ["O", "1a", 0.4699, 0.9702, 0.2272], ["O", "1a", 0.4866, 0.6675, 0.4335], ["O", "1a", 0.5153, 0.9504, 0.5223], ["O", "1a", 0.614, 0.2102, 0.2933], ["O", "1a", 0.6627, 0.1712, 0.5965], ["O", "1a", 0.6709, 0.1463, 0.9938], ["O", "1a", 0.9023, 0.4318, 0.407], ["O", "1a", 0.9314, 0.8271, 0.7695]], "relaxed_in": "r²SCAN", "starting_structure": "a calculated one from the Materials Project"}, "ground_state": {"method": "r²SCAN", "program": "our DFT code", "energy_above_hull_meV_per_atom": 0, "magnetic_order": "none"}, "notes_on_the_results": {"notes": ["Charges from +1 to −1 were calculated, in a supercell of 108 atoms whose images lie 11.7 Å apart. There, at one mean-value k-point, away from Γ, VASP relaxed twelve defect structures with PBEsol, and then, with r²SCAN, the best at each charge that the defect held. A relaxation stops, often at its first step in the second functional, once it is predicted to gain under 4 meV more in the first or 8 meV in the second, and that gain is counted. One that runs out of steps may have up to 50 meV left. The size correction (after Kumagai and Oba) uses a static permittivity of 10.8 to 16.0 by axis. Of three sites it is on the one that is lowest at a charge of +1, by 0.34 and 1.92 eV in PBEsol. Its other charges were started only there, and on another site its levels may differ. Of the six sites that B has, only three were calculated.", "VASP then ran HSE06 on two of the defect's structures and on the perfect cell, with the atoms held. Those are the states that were stable in r²SCAN or might become so, and the hybrid hasn't tested any other charge. The valence-band top is the perfect cell's highest level, moved by r²SCAN's step from its k-point to the true top, and the gap of 3.8 eV is HSE06's by our DFT code. These values leave out spin–orbit coupling, which narrows the ground state's gap by 0.14 eV.", "As the Fermi level rises through the gap, the defect's charge goes from +1 to 0. (+1/0) isn't settled: at a charge of 0, the study in r²SCAN, with self-interaction taken out, traps its electron, and the hybrid binds it less than that study does, and by under 0.6 eV if at all, on a structure from that study. It isn't known whether the defect can turn negative.", "Counting from the valence-band top, the study from r²SCAN's energies, in the same gap, has (+1/0) at 3.27 eV. That study's energy at a charge of 0 isn't plain r²SCAN's, whose self-interaction tends to spread a carrier. The trapped electron's energy is taken from its orbital, as calculated in the same structure without that carrier. Not all of that study's levels are settled.", "At a charge of +1, it has 4 O at 1.60 to 1.64 Å, where B had 4 O at 1.46 to 1.51 Å.", "With self-interaction taken out, the study in r²SCAN traps an electron 0.50 eV from the conduction-band bottom, at a charge of 0. Methods can differ by half an eV or more on such a carrier, even on one structure.", "At a charge of −1 the extra electrons spread widely from each of the search's usual starting structures that settled in PBEsol, whose conduction band lies too low. So four distorted starting structures were relaxed again at a k-point where that band lies 0.21 eV higher. The lowest structure that kept those electrons localised gave no such state back at the usual k-point, with its atoms held. A DX centre isn't ruled out.", "These further numbers aren't settled. A state at a charge of 0 isn't counted, since a carrier is bound less than in r²SCAN with its self-interaction taken out. If it is counted, then by HSE06's own states, at +1 and 0, (+1/0) lies 0.18 eV below the conduction-band bottom. The energy of so spread an electron depends on the cell. At its one k-point, the perfect crystal's lowest empty level lies 0.13 eV above the conduction-band bottom, and the electron gains up to 0.09 eV by exchange with itself.", "No starting structure put a second electron into the first one's distortion, so a state with two may lie lower than any here, which would deepen its level or add one."], "on_the_method": {"known_error": "Twenty donors' levels were 0.13 eV from measured ones on average, but the eight deeper than 0.1 eV were 0.3 off and the worst 1.2."}}, "run_times": {"this_property": ["Our DFT code, r²SCAN single point (27 atoms, 36 k-points): 12 s on 16 vCPUs (AMD EPYC).", "Our DFT code, HSE06 single point with band energies (27 atoms, 18 k-points, bands at 4 k-points): 3.3 min on 16 vCPUs (AMD EPYC).", "Our DFT code, r²SCAN single point with band energies (27 atoms, 60 k-points, bands at 4 k-points): 17 s on 16 vCPUs (AMD EPYC).", "Our DFT code, r²SCAN DFPT Γ-point phonons, permittivity and Born charges with their ground state (27 atoms, 36 k-points, further k-points of its own for the field's response): 1.8 min on 16 vCPUs (AMD EPYC).", "pydefect, finite-size charge corrections, 19 runs: 2 to 8 s each on 4 vCPUs, summing to 58 s.", "Its runs, timed or not, include those on the perfect crystal, and the semilocal search for the defect's structures."]}}